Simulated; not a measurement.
{"formula": "CsGaS2", "space_group": "C2/c", "property": "lattice thermal conductivity", "of": {"temperature_K": 300}, "method": {"name": "the phonons' Boltzmann equation with three-phonon, four-phonon and isotope scattering, and wave-like tunnelling between branches, on forces from r²SCAN+rVV10", "program": "The DFT code, phono3py 4.13 and FourPhonon 1.3, with our own scripts for the force constants", "known_error": "In our test of r²SCAN near 300 K on 44 crystals that are bonded in three dimensions, it lay typically 13% above single crystals' measured values and 50% above polycrystals', and one in ten was off by a factor of 2."}, "notes": ["The conductivity is a mean over directions, for the perfect lattice as it is at 0 K, whether or not that survives to this temperature.", "The force constants were fitted to the forces in 178 randomly displaced supercells, with Born charges found by perturbation theory with r²SCAN.", "The strongest bonds set the cubic forces' share, which says little of a loosely held atom.", "The carriers' medians are weighted by the heat that each mode carries, and that of the free path needn't be the product of the other two. These medians follow whichever modes still carry the heat, so more scattering can raise them.", "The carriers' speed along a direction is only its part that way, and the figures that name no direction are of the mean.", "Branches are counted from the lowest at each wavevector.", "The phonons' mesh has 1,170 wavevectors, and a listed mode's share of the heat is that of all its equivalent wavevectors together. The modes nearest Γ also stand for the longer waves that the mesh misses, so their shares, and those of the lowest frequencies, depend on the mesh. The four-phonon rates are sampled at random, so the lifetime and share of a mode that is scattered mostly that way can be far off.", "Tunnelling between branches is in the conductivity, and is left out of the shares of the heat and of the medians.", "Wavevectors q are in the reciprocal axes of the conventional cell. After ≡ comes the shortest equivalent one.", "The remaining notes are on the crystal's structure and ground state.", "A real form can lie above another if it is made at high pressure or temperature. DFT can also misrank two forms, as r²SCAN puts rutile above anatase, and hcp Co above bcc.", "The gap in r²SCAN+rVV10 is typically 20 to 30% too narrow, by our tests."], "values": {"conductivity_W_per_m_K": 1.7, "conductivity_by_axis_W_per_m_K": {"a": 1.2, "b": 0.67, "c": 3.8}, "principal_conductivities_W_per_m_K": [0.67, 0.68, 3.8], "isotopically_pure_conductivity_W_per_m_K": 1.8, "conductivity_in_100_nm_grains_W_per_m_K": 1.5, "conductivity_by_axis_within_one_100_nm_grain_W_per_m_K": {"a": 1.0, "b": 0.56, "c": 3.4}, "frequency_below_which_heat_is_carried_in_100_nm_grains_cm-1": {"50%": 120, "90%": 219}, "percent_of_heat_by_the_lowest_three_branches_in_100_nm_grains": 29, "lattice_thermal_diffusivity_mm2_per_s": 1.4, "isochoric_heat_capacity_MJ_per_m3_K": 1.27, "heat_carriers": {"median_free_path_nm": 9.8, "median_speed_km_per_s": 2.6, "median_lifetime_ps": 3.3, "percent_of_heat_capacity_that_carries_half_the_heat": 4.4}, "heat_carriers_along_the_best_direction": {"median_speed_km_per_s": 3.2, "median_lifetime_ps": 3.0, "percent_of_heat_capacity_that_carries_half_the_heat": 3.4}, "heat_carriers_along_the_worst_direction": {"median_speed_km_per_s": 1.1, "median_lifetime_ps": 7.9, "percent_of_heat_capacity_that_carries_half_the_heat": 0.62}, "frequency_below_which_heat_is_carried_cm-1": {"50%": 105, "90%": 213}, "percent_of_heat_by_frequency_cm-1": {"0 to 50": 35, "50 to 100": 12, "100 to 150": 19, "150 to 200": 16, "200 to 250": 9, "250 to 300": 2, "300 to 350": 5, "over 350": 1}, "percent_of_heat_by_branch": {"1": 13, "2": 9, "3": 11, "4": 1, "5": 1, "6": 2, "7 to 24": 62}, "modes_that_carry_the_most_heat": [{"branch": 3, "at": "q = (0, 1/5, 1/13)", "equivalent_wavevectors": 4, "frequency_cm-1": 21, "speed_km_per_s": 3.5, "lifetime_ps": 21, "percent_of_heat": 1.4}, {"branch": 3, "at": "q = (0, 0, 1/13)", "equivalent_wavevectors": 2, "frequency_cm-1": 19, "speed_km_per_s": 4.0, "lifetime_ps": 26, "percent_of_heat": 1.2}, {"branch": 3, "at": "q = (1/9, 0, 0)", "equivalent_wavevectors": 2, "frequency_cm-1": 13, "speed_km_per_s": 2.4, "lifetime_ps": 58, "percent_of_heat": 1.1}, {"branch": 3, "at": "q = (0, 1/5, 0)", "equivalent_wavevectors": 2, "frequency_cm-1": 15, "speed_km_per_s": 2.8, "lifetime_ps": 30, "percent_of_heat": 0.8}, {"branch": 3, "at": "q = (1/9, 0, −1/13)", "equivalent_wavevectors": 2, "frequency_cm-1": 20, "speed_km_per_s": 3.8, "lifetime_ps": 16, "percent_of_heat": 0.7}, {"branch": 3, "at": "q = (1/9, 1/5, 0)", "equivalent_wavevectors": 4, "frequency_cm-1": 21, "speed_km_per_s": 2.6, "lifetime_ps": 18, "percent_of_heat": 0.7}, {"branch": 2, "at": "q = (0, 1/5, 1/13)", "equivalent_wavevectors": 4, "frequency_cm-1": 15, "speed_km_per_s": 2.2, "lifetime_ps": 26, "percent_of_heat": 0.7}, {"branch": 2, "at": "q = (1/9, 1/5, −1/13)", "equivalent_wavevectors": 4, "frequency_cm-1": 16, "speed_km_per_s": 2.0, "lifetime_ps": 26, "percent_of_heat": 0.6}], "heat_capacity_weighted_anharmonic_linewidth_percent_of_frequency": 3.5, "cubic_forces_at_classical_thermal_displacements_percent_of_harmonic": 21, "four_phonon_percent_of_heat_carrying_phonons_scattering": 17, "tunnelling_percent_of_conductivity": 5}, "structure": {"cell": {"a": 7.338, "b": 12.148, "c": 5.9, "beta": 113.45}, "sites": [["Cs", "4e", 0, 0.1443, 0.25], ["Ga", "4e", 0, 0.5033, 0.25], ["S", "8f", 0.1829, 0.3983, 0.0956]], "relaxed_in": "r²SCAN+rVV10", "starting_structure": "a measured one from the Crystallography Open Database"}, "ground_state": {"method": "r²SCAN+rVV10", "program": "dft", "energy_above_hull_meV_per_atom": 26, "magnetic_order": "none"}, "notes_on_the_results": {"notes": ["The direction of the lowest principal value lies along b.", "The conductivity would be 23% higher without four-phonon scattering, and 1% lower in the relaxation-time approximation.", "Our own correction for the longest sound waves, which phono3py's mesh samples poorly, gives 5% of the conductivity.", "The grains' walls are taken to scatter every phonon. The conductivity in grains includes 0.09 W/(m K) of tunnelling, which was calculated again with the walls' scattering added to the modes' widths. The values by axis within one grain include tunnelling.", "Tunnelling isn't calculated again for the mean values without four-phonon scattering and with one isotope of each element, but is held at 0.09 W/(m K).", "By the fitted force constants, the lowest optical mode at Γ is 38 cm⁻¹, moving the atoms mostly along a, with 82% of its kinetic energy on Cs and 18% on S; and the lowest mode of the waves that double the cell, at the zone-boundary point q = (1, 0, 0) ≡ (0, 1, 0), is 19 cm⁻¹, with 41% of its kinetic energy on Cs, 31% on Ga and 29% on S. Under 40 cm⁻¹ the fit can be off by tens of cm⁻¹, and can hide a weak instability. A mode can be low because its atoms are heavy, so these shares needn't show which atom is held most loosely.", "A separate calculation of its harmonic spectrum, by frozen waves, found no imaginary mode at its own wavevectors.", "The remaining notes are on the crystal's structure and ground state.", "The crystal lies 26 meV per atom above another structure of this formula, one from OQMD in space group C2/c too but with its atoms arranged differently."]}, "run_times": {"this_property": ["Drawing of randomly displaced supercells: 2 s on 4 vCPUs (Intel Xeon).", "r²SCAN+rVV10 single point, 164 runs: from 4 s (24 atoms, 12 k-points) to 33 s (40 atoms, 16 k-points) on 16 vCPUs, summing to 25 min.", "r²SCAN+rVV10 single point, 18 runs (24 atoms): from 12 s (2×2×2 k-mesh) to 20 s (9 k-points) on 4 vCPUs (AMD EPYC), summing to 4.6 min.", "r²SCAN DFPT permittivity and Born charges with their ground state (8 atoms, 36 k-points, further k-points of its own for the field's response): 26 s on 4 vCPUs (Intel Xeon 6975P-C).", "phono3py and FourPhonon, phonon Boltzmann transport with three-phonon scattering and randomly sampled four-phonon processes, after a fit of force constants to given forces (8 atoms, 1,170 three-phonon q-points): 5.0 min on 16 vCPUs (AMD EPYC).", "Together these used 8.4 vCPU-hours."]}}